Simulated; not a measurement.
{"formula": "SrPdP2O7", "space_group": "Imma", "property": "electronic permittivity and Born charges", "method": {"name": "HSE06 perturbation theory, with the ions held, on the structure from r²SCAN", "program": "dft", "known_error": "In our tests of HSE06 on 19 crystals without moments, the electronic permittivity was typically 2% from the measured one, and at worst 35% too low."}, "notes": ["The indices and the reflectance, at normal incidence, hold well below the gap and above the vibrations, and the polarisability is by Clausius and Mossotti's relation. A single permittivity is a mean over directions, and the single index and the reflectance follow from the mean electronic permittivity. The principal indices are listed lowest first, and the birefringence is their spread.", "Tensors have x along a and y in the plane of a and b, and a Born tensor is that of the atom at its site's listed position, with a row for each direction of the field. An element's sites are numbered in the structure's order.", "The structure's stability wasn't tested in HSE06."], "caution": "Some of these results are doubtful; see the notes after them.", "values": {"electronic_permittivity": 2.99, "refractive_index": 1.73, "principal_refractive_indices": [1.711, 1.716, 1.761], "birefringence": 0.05, "reflectance_below_the_gap": 0.071, "electronic_polarisability_Å3_per_formula_unit": 14.2, "electronic_permittivity_tensor": [[2.93, 0, 0], [0, 2.95, 0], [0, 0, 3.1]], "born_charges_e": [{"site": "Sr", "mean": 2.8, "tensor": [[2.56, 0, 0], [0, 3.07, -0.48], [0, 0.05, 2.78]]}, {"site": "Pd", "mean": 1.58, "tensor": [[0.73, 0, -0.65], [0, 1.79, 0], [-0.36, 0, 2.22]]}, {"site": "P", "mean": 3.5, "tensor": [[3.66, 0, 0], [0, 3.22, -0.32], [0, -0.36, 3.63]]}, {"site": "O1", "mean": -1.55, "tensor": [[-0.95, 0, 0], [0, -2.4, 0], [0, 0, -1.29]]}, {"site": "O2", "mean": -1.72, "tensor": [[-1.21, 0, 0], [0, -1.75, 0.81], [0, 0.82, -2.2]]}, {"site": "O3", "mean": -1.6, "tensor": [[-1.81, -0.01, 0.6], [-0.01, -1.35, 0.51], [0.57, 0.65, -1.64]]}]}, "structure": {"cell": {"a": 5.973, "b": 13.434, "c": 7.449}, "sites": [["Sr", "4a", 0, 0, 0], ["Pd", "4c", 0.25, 0.25, 0.25], ["P", "8h", 0, 0.1437, 0.553], ["O", "4e", 0, 0.25, 0.6533], ["O", "8h", 0, 0.0629, 0.6891], ["O", "16j", 0.2147, 0.1416, 0.4372]], "relaxed_in": "r²SCAN", "starting_structure": "a calculated one from the Materials Project"}, "ground_state": {"method": "r²SCAN", "program": "dft", "energy_above_hull_meV_per_atom": 0, "magnetic_order": "none"}, "notes_on_the_results": {"notes": ["Where the gap without exact exchange is narrow or closed, as it is here, HSE06's electronic permittivity can be far off.", "The remaining notes are on the crystal's structure and ground state.", "The crystal's relaxation began in space group Pnma with 44 atoms in the primitive cell, and ended within 0.03 Å of the higher symmetry of space group Imma.", "In our tests on compounds of Rh, Ir, Pd, Pt or Au with oxygen or a halogen, so narrow a gap in r²SCAN was typically 45 to 65% narrower than HSE06's, which may itself be too wide."]}, "run_times": {"this_property": ["HSE06 single point (22 atoms, 32 k-points): 37 s on 16 vCPUs (Intel Xeon).", "HSE06 DFPT permittivity and Born charges with their ground state (22 atoms, 32 k-points, further k-points of its own for the field's response): 67 s on 32 vCPUs (AMD EPYC).", "Together these used 46 vCPU-minutes."]}}